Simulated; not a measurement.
{"formula": "Sn6SbTe3Se2", "space_group": "C2/m", "property": "Mössbauer parameters", "of": {"nucleus": "119Sn"}, "method": {"name": "r²SCAN+rVV10", "program": "dft", "known_error": "In our tests its isomer shifts missed 27 measured ones by 0.12 mm/s on average, and its splittings were typically a quarter off, and too large for tin(II)."}, "notes": ["The parameters are for atoms at rest. Velocities are for the γ ray of 23.87 keV. The splitting has the sign of eQVzz, for the excited level's tabulated quadrupole moment Q of −132 mb (Stone, IAEA, INDC(NDS)-0833, 2021). A site's number counts its element's sites in the structure's order.", "The isomer shift is against CaSnO₃ or SnO₂, from the density at the nucleus by a straight line that is fitted to the measured shifts of 27 sites. How well it ranks similar crystals hasn't been tested.", "Spin–orbit coupling is left out, which can move the gradients at and beside Sn, Sb and Te. In our tests it moved some heavy elements' by next to nothing, and Bi's in Bi₂Se₃ by over half."], "values": {"sites": {"Sn1": {"isomer_shift_mm_per_s": 3.26, "quadrupole_splitting_mm_per_s": 0.77, "Vzz_1e21_V_per_m2": -9.32, "asymmetry": 0.02, "Vzz_axis": "along its bonds to Sb and Te"}, "Sn2": {"isomer_shift_mm_per_s": 3.35, "quadrupole_splitting_mm_per_s": 0.76, "Vzz_1e21_V_per_m2": -9.2, "asymmetry": 0.02, "Vzz_axis": "along its bonds to Sb and Te"}}, "mean_isomer_shift_mm_per_s": 3.32}, "structure": {"cell": {"a": 7.548, "b": 13.09, "c": 7.544, "beta": 109.35}, "sites": [["Sn", "4i", 0.2544, 0, 0.7612], ["Sn", "8j", 0.2455, 0.1678, 0.234], ["Sb", "2a", 0, 0, 0], ["Te", "2d", 0, 0.5, 0.5], ["Te", "4h", 0, 0.162, 0.5], ["Se", "4g", 0, 0.3311, 0]], "relaxed_in": "r²SCAN+rVV10", "starting_structure": "a calculated one from the Alexandria database"}, "ground_state": {"method": "r²SCAN+rVV10", "program": "dft", "energy_above_hull_meV_per_atom": 39, "magnetic_order": "none"}, "notes_on_the_results": {"notes": ["By Löwdin's projections, Sn1's valence shell holds 1.81 s and 2.00 p electrons, of which the p orbital along the axis of Vzz holds 0.73 electrons, and the two across it 0.64 each on average; Sn2's valence shell holds 1.83 s and 1.96 p electrons, of which the p orbital along the axis of Vzz holds 0.72 electrons, and the two across it 0.62 each on average. These counts move charge from anions to cations, so they compare only between sites with like neighbours, and to about 0.03 electron. In our tests an imbalance of under 0.2 electron followed the gradient poorly. In a few test crystals an s electron was worth about +3.6 mm/s of shift, and a p electron −0.4."]}, "run_times": {"this_property": ["r²SCAN+rVV10 single point with electric field gradients, 2 runs (12 atoms): 17 s (294 k-points) and 25 s (576 k-points) on 16 vCPUs (AMD EPYC).", "r²SCAN+rVV10 single point (12 atoms, 294 k-points): 26 s on 16 vCPUs (AMD EPYC).", "Together these used 18 vCPU-minutes."]}}